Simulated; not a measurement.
{"formula": "Ba2Pt4Ga3Bi", "space_group": "P-4m2", "property": "plasma frequency and Fermi velocity", "method": {"name": "r²SCAN", "program": "The DFT code and BoltzTraP2 26.3.1", "known_error": "In our tests on 28 metals, its plasma frequencies missed the measured ones by 13% in the median and were mostly too high, most of all in the magnets Fe and FeSn, at 1.7 and 2.6 times the measured."}, "notes": ["BoltzTraP2 interpolated the bands from 234 irreducible k-points. The sums over the Fermi surface are at 300 K, without spin–orbit coupling. The plasma frequency is Drude's, unscreened. All electrons are taken to have one mean free path λ, which isn't calculated. Correlations that make electrons heavier are left out."], "values": {"plasma_frequency_eV": 3.93, "rms_fermi_velocity_1e5_m_per_s": 5.73, "resistivity_times_mean_free_path_1e-16_ohm_m2": 19.5, "lowest_plasma_frequency_eV": 2.01, "highest_plasma_frequency_eV": 4.59, "resistivity_times_mean_free_path_along_best_axis_1e-16_ohm_m2": 14.4, "resistivity_times_mean_free_path_along_worst_axis_1e-16_ohm_m2": 67.6}, "structure": {"cell": {"a": 4.623, "c": 10.416}, "sites": [["Ba", "2g", 0, 0.5, 0.2383], ["Pt", "1a", 0, 0, 0], ["Pt", "1b", 0.5, 0.5, 0], ["Pt", "2g", 0, 0.5, 0.6426], ["Ga", "1c", 0.5, 0.5, 0.5], ["Ga", "2g", 0, 0.5, 0.8879], ["Bi", "1d", 0, 0, 0.5]], "relaxed_in": "r²SCAN", "starting_structure": "a calculated one from the Alexandria database"}, "ground_state": {"method": "r²SCAN", "program": "dft", "energy_above_hull_meV_per_atom": 89, "magnetic_order": "none"}, "notes_on_the_results": {"notes": ["The plasma frequency is 4.59 eV in the ab plane and 2.01 along c, with a root mean square of 3.93. On their own k-mesh, these sums have 0.40 states per eV and atom at the Fermi level.", "The resistivity times λ is 14.4 × 10⁻¹⁶ Ω m² in the ab plane and 67.6 along c, with a harmonic mean of 19.5."]}, "run_times": {"this_property": ["r²SCAN single point with band energies (10 atoms, 196 k-points, bands at 42 k-points): 25 s on 4 vCPUs (AMD EPYC).", "r²SCAN single point with band energies, 4 runs (10 atoms, 196 k-points): from 15 s (bands at 105 k-points) to 39 s (bands at 320 k-points) on 16 vCPUs (AMD EPYC), summing to 1.8 min.", "BoltzTraP2, band interpolation and Boltzmann transport, 3 runs (10 atoms, 6 bands): from 4 s (42 irreducible k-points) to 6 s (105 irreducible k-points) on 4 vCPUs (Intel Xeon), summing to 15 s.", "Together these used 31 vCPU-minutes."]}}